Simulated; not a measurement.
{"series": "Al0.75Sc0.25N with 3n Si on cation sites and n cation vacancies, in a cell of 48 formula units, stress-free", "what_changes": "the number n", "about": "These values are gathered from the members' own records, and the series may have further members that aren't given here. A pair of members is compared in the methods that have both. The methods disagree on it if two put it in opposite orders, each by more than any stated margin, and it's otherwise too close to tell if one is within that margin. Signs are counted likewise. A percentage is null where the mean size is within the margin. Agreement between methods doesn't show that they're right.", "quantities": [{"quantity": "the rock salt phase's energy over the wurtzite phase's, in meV per formula unit", "methods_and_checks": ["DFT, from structures that the learned potential PET-MAD proposed. Each semilocal functional has its own relaxations, and any other method is a single point on those of r²SCAN+rVV10. Rock salt's cations are always quasi-random. The nearest checks against measurements follow, for r²SCAN+rVV10. The dopant's share past which rock salt is lower than wurtzite, against where it first appears in films: 33% off on 4 values (mark 25%). This missed our marks. It's 49% against 35 to 40% in AlScN, 37% against 58% in ZnMgO, and 19% against 30% in AlCrN."], "members": [{"member": "n = 0 (Al36Sc12N48)", "r²SCAN+rVV10": 157.7, "r²SCAN": 202.4, "PBEsol": 74.5, "LDA": 53.4, "HSE06": 160.3}, {"member": "n = 1 (Al32Sc12Si3N48)", "r²SCAN+rVV10": 181.4, "r²SCAN": 225.8, "PBEsol": 95.3, "LDA": 73.8, "HSE06": 185.7}, {"member": "n = 2 (Al28Sc12Si6N48)", "r²SCAN+rVV10": 197.6, "r²SCAN": 240.5, "PBEsol": 114.0, "LDA": 92.7, "HSE06": 204.3}, {"member": "n = 3 (Al24Sc12Si9N48)", "r²SCAN+rVV10": 210.1, "r²SCAN": 250.6, "PBEsol": 128.6, "LDA": 108.6, "HSE06": 219.2}], "agreement": {"margin": 2.0, "all methods": {"on_each_member's_sign": {"agree": 4, "disagree": 0}, "on_each_pair's_order": {"agree": 6, "disagree": 0}}, "r²SCAN against r²SCAN+rVV10": {"on_each_member's_sign": {"agree": 4, "disagree": 0}, "on_each_pair's_order": {"agree": 6, "disagree": 0}, "mean_difference": 43.1, "mean_absolute_difference_as_percent_of_the_mean_size": 23.1, "mean_absolute_difference_in_changes_between_members_as_percent_of_their_mean_size": 8.1}, "PBEsol against r²SCAN+rVV10": {"on_each_member's_sign": {"agree": 4, "disagree": 0}, "on_each_pair's_order": {"agree": 6, "disagree": 0}, "mean_difference": -83.6, "mean_absolute_difference_as_percent_of_the_mean_size": 44.8, "mean_absolute_difference_in_changes_between_members_as_percent_of_their_mean_size": 8.2}, "LDA against r²SCAN+rVV10": {"on_each_member's_sign": {"agree": 4, "disagree": 0}, "on_each_pair's_order": {"agree": 6, "disagree": 0}, "mean_difference": -105.0, "mean_absolute_difference_as_percent_of_the_mean_size": 56.0, "mean_absolute_difference_in_changes_between_members_as_percent_of_their_mean_size": 10.9}, "HSE06 against r²SCAN+rVV10": {"on_each_member's_sign": {"agree": 4, "disagree": 0}, "on_each_pair's_order": {"agree": 6, "disagree": 0}, "mean_difference": 5.68, "mean_absolute_difference_as_percent_of_the_mean_size": 3.0, "mean_absolute_difference_in_changes_between_members_as_percent_of_their_mean_size": 12.6}}}, {"quantity": "the wurtzite phase's gap, in eV", "methods_and_checks": ["DFT, from structures that the learned potential PET-MAD proposed. Each semilocal functional has its own relaxations, and any other method is a single point on those of r²SCAN+rVV10. The gap counts a defect's level. The nearest checks against measurements follow. The HSE06 gap, against AlScN, AlBN, AlYN and ZnMgO films: 12% off on 13 values (mark 10%); the changes are 39% off; 7 of 8 go the right way. This missed our marks."], "members": [{"member": "n = 0 (Al36Sc12N48)", "r²SCAN+rVV10": 3.93, "r²SCAN": 3.97, "PBEsol": 3.43, "LDA": 3.4, "HSE06": 4.81}, {"member": "n = 1 (Al32Sc12Si3N48)", "r²SCAN+rVV10": 3.13, "r²SCAN": 3.15, "PBEsol": 2.72, "LDA": 2.7, "HSE06": 4.0}, {"member": "n = 2 (Al28Sc12Si6N48)", "r²SCAN+rVV10": 2.88, "r²SCAN": 2.9, "PBEsol": 2.47, "LDA": 2.43, "HSE06": 3.74}, {"member": "n = 3 (Al24Sc12Si9N48)", "r²SCAN+rVV10": 2.9, "r²SCAN": 2.93, "PBEsol": 2.5, "LDA": 2.45, "HSE06": 3.81}], "agreement": {"margin": 0.03, "all methods": {"on_each_member's_sign": {"agree": 4, "disagree": 0}, "on_each_pair's_order": {"agree": 5, "disagree": 0, "too_close_to_tell": 1}}, "r²SCAN against r²SCAN+rVV10": {"on_each_member's_sign": {"agree": 4, "disagree": 0}, "on_each_pair's_order": {"agree": 5, "disagree": 0, "too_close_to_tell": 1}, "mean_difference": 0.0275, "mean_absolute_difference_as_percent_of_the_mean_size": 0.9, "mean_absolute_difference_in_changes_between_members_as_percent_of_their_mean_size": 2.1}, "PBEsol against r²SCAN+rVV10": {"on_each_member's_sign": {"agree": 4, "disagree": 0}, "on_each_pair's_order": {"agree": 5, "disagree": 0, "too_close_to_tell": 1}, "mean_difference": -0.43, "mean_absolute_difference_as_percent_of_the_mean_size": 13.4, "mean_absolute_difference_in_changes_between_members_as_percent_of_their_mean_size": 8.9}, "LDA against r²SCAN+rVV10": {"on_each_member's_sign": {"agree": 4, "disagree": 0}, "on_each_pair's_order": {"agree": 5, "disagree": 0, "too_close_to_tell": 1}, "mean_difference": -0.465, "mean_absolute_difference_as_percent_of_the_mean_size": 14.5, "mean_absolute_difference_in_changes_between_members_as_percent_of_their_mean_size": 8.9}, "HSE06 against r²SCAN+rVV10": {"on_each_member's_sign": {"agree": 4, "disagree": 0}, "on_each_pair's_order": {"agree": 5, "disagree": 0, "too_close_to_tell": 1}, "mean_difference": 0.88, "mean_absolute_difference_as_percent_of_the_mean_size": 27.4, "mean_absolute_difference_in_changes_between_members_as_percent_of_their_mean_size": 4.7}}}, {"quantity": "the barrier to uniform reversal by the layered hexagonal structure, in meV per formula unit", "methods_and_checks": ["DFT, from structures that the learned potential PET-MAD proposed. Each semilocal functional has its own relaxations, and any other method is a single point on those of r²SCAN+rVV10. A barrier is its top over the starting state, so it leaves out the larger climb from any lower structure on the way. Barriers have no measured values. The nearest checks against measurements follow, for r²SCAN+rVV10. The steepest slope of a uniform reversal's energy against its polarisation, in stress-free cells, against alloy films' coercive fields: 4.0 times as large on 9 values (mark 50%). This missed our marks. In clamped AlScN it's 6 times. Films switch by nuclei and moving walls. That slope's relative changes, against those of coercive fields: the changes are 39% off; 12 of 14 go the right way. This met our marks."], "members": [{"member": "n = 0 (Al36Sc12N48)", "r²SCAN+rVV10": 117.4, "r²SCAN": 126.8, "PBEsol": 85.4, "LDA": 79.8, "HSE06": 115.3}, {"member": "n = 1 (Al32Sc12Si3N48)", "r²SCAN+rVV10": 137.8, "r²SCAN": 148.1, "PBEsol": 101.6, "LDA": 95.1, "HSE06": 136.4}, {"member": "n = 2 (Al28Sc12Si6N48)", "note": "Its own record lists a doubt. On the route by the layered hexagonal structure, in LDA, an atom ends on another site than its own, as when it fills a vacancy. That hop is part of the route's energies and of the charge that it moves.", "r²SCAN+rVV10": 180.9, "r²SCAN": 189.4, "PBEsol": 142.7, "LDA": 139.6, "HSE06": 178.4}, {"member": "n = 3 (Al24Sc12Si9N48)", "note": "No value, as the reversed state had 1 of its 24 columns turn back."}], "agreement": {"margin": 2.0, "all methods": {"on_each_member's_sign": {"agree": 3, "disagree": 0}, "on_each_pair's_order": {"agree": 3, "disagree": 0}}, "r²SCAN against r²SCAN+rVV10": {"on_each_member's_sign": {"agree": 3, "disagree": 0}, "on_each_pair's_order": {"agree": 3, "disagree": 0}, "mean_difference": 9.4, "mean_absolute_difference_as_percent_of_the_mean_size": 6.5, "mean_absolute_difference_in_changes_between_members_as_percent_of_their_mean_size": 2.8}, "PBEsol against r²SCAN+rVV10": {"on_each_member's_sign": {"agree": 3, "disagree": 0}, "on_each_pair's_order": {"agree": 3, "disagree": 0}, "mean_difference": -35.5, "mean_absolute_difference_as_percent_of_the_mean_size": 24.4, "mean_absolute_difference_in_changes_between_members_as_percent_of_their_mean_size": 9.8}, "LDA against r²SCAN+rVV10": {"on_each_member's_sign": {"agree": 3, "disagree": 0}, "on_each_pair's_order": {"agree": 3, "disagree": 0}, "mean_difference": -40.5, "mean_absolute_difference_as_percent_of_the_mean_size": 27.9, "mean_absolute_difference_in_changes_between_members_as_percent_of_their_mean_size": 8.0}, "HSE06 against r²SCAN+rVV10": {"on_each_member's_sign": {"agree": 3, "disagree": 0}, "on_each_pair's_order": {"agree": 3, "disagree": 0}, "mean_difference": -2.0, "mean_absolute_difference_as_percent_of_the_mean_size": 1.4, "mean_absolute_difference_in_changes_between_members_as_percent_of_their_mean_size": 1.7}}}, {"quantity": "the barrier on the lowest free path found, in meV per formula unit", "methods_and_checks": ["DFT, from structures that the learned potential PET-MAD proposed. Each semilocal functional has its own relaxations, and any other method is a single point on those of r²SCAN+rVV10. A barrier is its top over the starting state, so it leaves out the larger climb from any lower structure on the way. On a free path the rows of atoms needn't reverse in step, so its barrier depends on the cell's size. The main method is r²SCAN+rVV10. The other methods have only the saddle that is highest in the main one. Barriers have no measured values. The nearest checks against measurements follow, for r²SCAN+rVV10. The steepest slope of a uniform reversal's energy against its polarisation, in stress-free cells, against alloy films' coercive fields: 4.0 times as large on 9 values (mark 50%). This missed our marks. In clamped AlScN it's 6 times. Films switch by nuclei and moving walls. That slope's relative changes, against those of coercive fields: the changes are 39% off; 12 of 14 go the right way. This met our marks."], "members": [{"member": "n = 0 (Al36Sc12N48)", "r²SCAN+rVV10": 75.2, "r²SCAN": 73.2, "PBEsol": 71.4, "LDA": 73.4, "HSE06": 72.3}, {"member": "n = 1 (Al32Sc12Si3N48)", "r²SCAN+rVV10": 67.9, "r²SCAN": 67.1, "PBEsol": 63.4, "LDA": 64.3, "HSE06": 65.8}, {"member": "n = 2 (Al28Sc12Si6N48)", "note": "The free path began as the route by the layered hexagonal structure. Its own record lists a doubt. On the route by the layered hexagonal structure, in LDA, an atom ends on another site than its own, as when it fills a vacancy. That hop is part of the route's energies and of the charge that it moves.", "r²SCAN+rVV10": 66.1, "r²SCAN": 63.6, "PBEsol": 62.7, "LDA": 64.8, "HSE06": 63.0}, {"member": "n = 3 (Al24Sc12Si9N48)", "note": "No value, for a reason that its own record gives."}], "agreement": {"margin": 2.0, "all methods": {"on_each_member's_sign": {"agree": 3, "disagree": 0}, "on_each_pair's_order": {"agree": 2, "disagree": 0, "too_close_to_tell": 1}}, "r²SCAN against r²SCAN+rVV10": {"on_each_member's_sign": {"agree": 3, "disagree": 0}, "on_each_pair's_order": {"agree": 2, "disagree": 0, "too_close_to_tell": 1}, "mean_difference": -1.77, "mean_absolute_difference_as_percent_of_the_mean_size": 2.5, "mean_absolute_difference_in_changes_between_members_as_percent_of_their_mean_size": 18.7}, "PBEsol against r²SCAN+rVV10": {"on_each_member's_sign": {"agree": 3, "disagree": 0}, "on_each_pair's_order": {"agree": 2, "disagree": 0, "too_close_to_tell": 1}, "mean_difference": -3.9, "mean_absolute_difference_as_percent_of_the_mean_size": 5.6, "mean_absolute_difference_in_changes_between_members_as_percent_of_their_mean_size": 12.1}, "LDA against r²SCAN+rVV10": {"on_each_member's_sign": {"agree": 3, "disagree": 0}, "on_each_pair's_order": {"agree": 2, "disagree": 0, "too_close_to_tell": 1}, "mean_difference": -2.23, "mean_absolute_difference_as_percent_of_the_mean_size": 3.2, "mean_absolute_difference_in_changes_between_members_as_percent_of_their_mean_size": 25.3}, "HSE06 against r²SCAN+rVV10": {"on_each_member's_sign": {"agree": 3, "disagree": 0}, "on_each_pair's_order": {"agree": 2, "disagree": 0, "too_close_to_tell": 1}, "mean_difference": -2.7, "mean_absolute_difference_as_percent_of_the_mean_size": 3.9, "mean_absolute_difference_in_changes_between_members_as_percent_of_their_mean_size": 11.0}}}, {"quantity": "the polarisation that reverses by the layered hexagonal structure, in μC/cm²", "methods_and_checks": ["DFT, from structures that the learned potential PET-MAD proposed. Each semilocal functional has its own relaxations, and any other method is a single point on those of r²SCAN+rVV10. The nearest checks against measurements follow, for r²SCAN+rVV10. The polarisation, against the remanent one of AlScN, AlBN, AlYN, AlGdN, GaScN and ZnMgO films: 7% off on 15 values (mark 10%); the changes are 37% off; 6 of 6 go the right way. This met our marks."], "members": [{"member": "n = 0 (Al36Sc12N48)", "r²SCAN+rVV10": 116.9, "r²SCAN": 117.3, "PBEsol": 115.6, "LDA": 116.6}, {"member": "n = 1 (Al32Sc12Si3N48)", "r²SCAN+rVV10": 116.7, "r²SCAN": 117.0, "PBEsol": 115.5, "LDA": 116.6}, {"member": "n = 2 (Al28Sc12Si6N48)", "note": "Its own record lists a doubt. On the route by the layered hexagonal structure, in LDA, an atom ends on another site than its own, as when it fills a vacancy. That hop is part of the route's energies and of the charge that it moves.", "r²SCAN+rVV10": 114.8, "r²SCAN": 115.0, "PBEsol": 113.5, "LDA": 114.8}, {"member": "n = 3 (Al24Sc12Si9N48)", "note": "No value, as the reversed state had 1 of its 24 columns turn back."}], "agreement": {"margin": 0.3, "all methods": {"on_each_member's_sign": {"agree": 3, "disagree": 0}, "on_each_pair's_order": {"agree": 2, "disagree": 0, "too_close_to_tell": 1}}, "r²SCAN against r²SCAN+rVV10": {"on_each_member's_sign": {"agree": 3, "disagree": 0}, "on_each_pair's_order": {"agree": 2, "disagree": 0, "too_close_to_tell": 1}, "mean_difference": 0.3, "mean_absolute_difference_as_percent_of_the_mean_size": 0.3, "mean_absolute_difference_in_changes_between_members_as_percent_of_their_mean_size": 9.5}, "PBEsol against r²SCAN+rVV10": {"on_each_member's_sign": {"agree": 3, "disagree": 0}, "on_each_pair's_order": {"agree": 2, "disagree": 0, "too_close_to_tell": 1}, "mean_difference": -1.27, "mean_absolute_difference_as_percent_of_the_mean_size": 1.1, "mean_absolute_difference_in_changes_between_members_as_percent_of_their_mean_size": 4.8}, "LDA against r²SCAN+rVV10": {"on_each_member's_sign": {"agree": 3, "disagree": 0}, "on_each_pair's_order": {"agree": 2, "disagree": 0, "too_close_to_tell": 1}, "mean_difference": -0.133, "mean_absolute_difference_as_percent_of_the_mean_size": 0.1, "mean_absolute_difference_in_changes_between_members_as_percent_of_their_mean_size": 14.3}}}]}